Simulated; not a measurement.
{"series": "Ions by the loss of CO from M(SiH3)(CO)2, in the gas", "what_changes": "the central atom, M", "about": "These values are gathered from the members' own records, and the series may have further members that aren't given here. A pair of members is compared in the methods that have both. The methods disagree on it if two put it in opposite orders, each by more than any stated margin, and it's otherwise too close to tell if one is within that margin. Signs are counted likewise. A percentage is null where the mean size is within the margin. Agreement between methods doesn't show that they're right.", "quantities": [{"quantity": "the threshold at 0 K of dissociative ionisation, in eV", "methods_and_checks": ["A threshold is the least energy that an electron has to bring for the parts at rest, with no barrier or resonance calculated, and a negative one means that the step gives out energy. Single points in PySCF, in a triple-zeta basis with diffuse functions (quadruple zeta for CCSD(T)), on ωB97X-D3(BJ) structures, with a shared spin–orbit shift and, unless the value is vertical, zero-point energy. A member may never have been made. Each ion has the lowest form that any start reached. Other isomers weren't searched for, and may lie lower. The check that follows covers only the members that are marked as within it. On 16 measured thresholds of dissociative ionisation (of halomethanes, three hydrides and three carbonyls), ωB97M-V is off by a mean of 0.25 eV (2.1%), which passes the limit of 3% that was set beforehand, as do its trends."], "members": [{"member": "e⁻ + Co(SiH3)(CO)2 → Co(SiH3)(CO)⁺ (rearranged) + CO + 2 e⁻", "note": "Co(SiH3)(CO)⁺ has 1 new Co–H contact at a bonding distance (1.70 Å). So this value isn't comparable with an intact ion's. The methods disagree on the spin of Co(SiH3)(CO)2: the singlet is lower in r²SCAN-D4 and B2GP-PLYP-D3(BJ), by up to 0.77 eV. The relaxed Co(SiH3)(CO)2 is taken as the triplet in every method. In ωB97M-V, Co(SiH3)(CO)⁺ is a mixture of spins (⟨S²⟩ is 1.02, against 0.75 for a pure doublet), and no energy is corrected for that.", "ωB97M-V": 8.29, "PBE0-D3(BJ)": 8.6, "r²SCAN-D4": 8.8, "B2GP-PLYP-D3(BJ)": 8.65, "CCSD(T)": 8.4}, {"member": "e⁻ + Rh(SiH3)(CO)2 → Rh(SiH3)(CO)⁺ + CO + 2 e⁻", "ωB97M-V": 9.06, "PBE0-D3(BJ)": 9.41, "r²SCAN-D4": 9.63, "B2GP-PLYP-D3(BJ)": 9.61, "CCSD(T)": 9.4}, {"member": "e⁻ + Ir(SiH3)(CO)2 → Ir(SiH3)(CO)⁺ (rearranged) + CO + 2 e⁻", "note": "Ir(SiH3)(CO)⁺ has 1 new Ir–H contact at a bonding distance (1.74 Å). So this value isn't comparable with an intact ion's. ωB97M-V is 0.37 eV from CCSD(T) for this value, so the main value is unsure.", "ωB97M-V": 9.3, "PBE0-D3(BJ)": 9.8, "r²SCAN-D4": 10.02, "B2GP-PLYP-D3(BJ)": 9.92, "CCSD(T)": 9.67}], "agreement": {"margin": 0.05, "all methods": {"on_each_member's_sign": {"agree": 3, "disagree": 0}, "on_each_pair's_order": {"agree": 3, "disagree": 0}}, "PBE0-D3(BJ) against ωB97M-V": {"on_each_member's_sign": {"agree": 3, "disagree": 0}, "on_each_pair's_order": {"agree": 3, "disagree": 0}, "mean_difference": 0.387, "mean_absolute_difference_as_percent_of_the_mean_size": 4.4, "mean_absolute_difference_in_changes_between_members_as_percent_of_their_mean_size": 18.8}, "r²SCAN-D4 against ωB97M-V": {"on_each_member's_sign": {"agree": 3, "disagree": 0}, "on_each_pair's_order": {"agree": 3, "disagree": 0}, "mean_difference": 0.6, "mean_absolute_difference_as_percent_of_the_mean_size": 6.8, "mean_absolute_difference_in_changes_between_members_as_percent_of_their_mean_size": 20.8}, "B2GP-PLYP-D3(BJ) against ωB97M-V": {"on_each_member's_sign": {"agree": 3, "disagree": 0}, "on_each_pair's_order": {"agree": 3, "disagree": 0}, "mean_difference": 0.51, "mean_absolute_difference_as_percent_of_the_mean_size": 5.7, "mean_absolute_difference_in_changes_between_members_as_percent_of_their_mean_size": 25.7}, "CCSD(T) against ωB97M-V": {"on_each_member's_sign": {"agree": 3, "disagree": 0}, "on_each_pair's_order": {"agree": 3, "disagree": 0}, "mean_difference": 0.273, "mean_absolute_difference_as_percent_of_the_mean_size": 3.1, "mean_absolute_difference_in_changes_between_members_as_percent_of_their_mean_size": 25.7}}}, {"quantity": "the threshold at 0 K of dissociative attachment, with the electron on what remains, in eV", "methods_and_checks": ["A threshold is the least energy that an electron has to bring for the parts at rest, with no barrier or resonance calculated, and a negative one means that the step gives out energy. Single points in PySCF, in a triple-zeta basis with diffuse functions (quadruple zeta for CCSD(T)), on ωB97X-D3(BJ) structures, with a shared spin–orbit shift and, unless the value is vertical, zero-point energy. A member may never have been made. Each ion has the lowest form that any start reached. Other isomers weren't searched for, and may lie lower. Thresholds of attachment aren't checked against measurements."], "members": [{"member": "e⁻ + Co(SiH3)(CO)2 → Co(SiH3)(CO)⁻ + CO", "note": "The methods disagree on the spin of Co(SiH3)(CO)2: the singlet is lower in r²SCAN-D4 and B2GP-PLYP-D3(BJ), by up to 0.77 eV. The relaxed Co(SiH3)(CO)2 is taken as the triplet in every method. In ωB97M-V, Co(SiH3)(CO)⁻ is a mixture of spins (⟨S²⟩ is 0.95, against 0.75 for a pure doublet), and no energy is corrected for that.", "ωB97M-V": -0.6, "PBE0-D3(BJ)": -0.45, "r²SCAN-D4": -0.48, "B2GP-PLYP-D3(BJ)": 0.06, "CCSD(T)": -0.79}, {"member": "e⁻ + Rh(SiH3)(CO)2 → Rh(SiH3)(CO)⁻ + CO", "ωB97M-V": -0.01, "PBE0-D3(BJ)": 0.26, "r²SCAN-D4": 0.44, "B2GP-PLYP-D3(BJ)": 0.32, "CCSD(T)": 0.12}, {"member": "e⁻ + Ir(SiH3)(CO)2 → Ir(SiH3)(CO)⁻ + CO", "note": "The spin–orbit shift, which is only rough for a transition metal's ions, is 0.31 eV for this value.", "ωB97M-V": -0.24, "PBE0-D3(BJ)": 0.13, "r²SCAN-D4": 0.28, "B2GP-PLYP-D3(BJ)": 0.16, "CCSD(T)": -0.1}], "agreement": {"margin": 0.05, "all methods": {"on_each_member's_sign": {"agree": 0, "disagree": 2, "too_close_to_tell": 1}, "on_each_pair's_order": {"agree": 3, "disagree": 0}}, "PBE0-D3(BJ) against ωB97M-V": {"on_each_member's_sign": {"agree": 1, "disagree": 1, "too_close_to_tell": 1}, "on_each_pair's_order": {"agree": 3, "disagree": 0}, "mean_difference": 0.263, "mean_absolute_difference_as_percent_of_the_mean_size": 92.9, "mean_absolute_difference_in_changes_between_members_as_percent_of_their_mean_size": 37.3}, "r²SCAN-D4 against ωB97M-V": {"on_each_member's_sign": {"agree": 1, "disagree": 1, "too_close_to_tell": 1}, "on_each_pair's_order": {"agree": 3, "disagree": 0}, "mean_difference": 0.363, "mean_absolute_difference_as_percent_of_the_mean_size": 128.2, "mean_absolute_difference_in_changes_between_members_as_percent_of_their_mean_size": 67.8}, "B2GP-PLYP-D3(BJ) against ωB97M-V": {"on_each_member's_sign": {"agree": 0, "disagree": 2, "too_close_to_tell": 1}, "on_each_pair's_order": {"agree": 3, "disagree": 0}, "mean_difference": 0.463, "mean_absolute_difference_as_percent_of_the_mean_size": 163.5, "mean_absolute_difference_in_changes_between_members_as_percent_of_their_mean_size": 55.9}, "CCSD(T) against ωB97M-V": {"on_each_member's_sign": {"agree": 2, "disagree": 0, "too_close_to_tell": 1}, "on_each_pair's_order": {"agree": 3, "disagree": 0}, "mean_difference": 0.0267, "mean_absolute_difference_as_percent_of_the_mean_size": 54.1, "mean_absolute_difference_in_changes_between_members_as_percent_of_their_mean_size": 55.9}}}]}